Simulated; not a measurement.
{"formula": "NiCr2O4", "space_group": "Fd-3m", "property": "the elastic constants, and the bulk, shear and Young's moduli", "method": {"name": "small strains, starting from the crystal as relaxed in AM05", "program": "VASP 6.6.1", "run_in": "AM05", "as_run": ["VASP strained the relaxed crystal, in AM05."], "in_general": "The cell is strained slightly along each independent direction, its atoms are relaxed, and the elastic constants are read from the stresses, in the ground state's own method and magnetic order. The moduli are Hill's means for a dense polycrystal at 0 K. They say how a perfect crystal gives at first, and nothing of when it yields or breaks. Our DFT code, VASP or ABINIT gives the forces and stresses, and our own scripts fit the constants to them. Outside our DFT code they also relax the atoms, and they correct VASP's stress for its cutoff.", "caveats": ["The ground state's runs didn't search the filling of the open d or f shell, so a state of lower energy, perhaps with a gap, may have been missed."]}, "notes": ["VASP strained the relaxed crystal, in AM05."], "structure": {"origin_choice": 2, "cell": {"a": 8.189}, "sites": [["Ni", "8a", 0.125, 0.125, 0.125], ["Cr", "16d", 0.5, 0.5, 0.5], ["O", "32e", 0.2611, 0.2611, 0.2611]], "relaxed_in": "AM05", "starting_structure": "a measured one from the Crystallography Open Database"}, "values": {"bulk_modulus_in_GPa": 193, "shear_modulus_in_GPa": 43, "Young's_modulus_in_GPa": 119}, "notes_on_the_results": {"notes": ["Elastic constants in GPa (atoms relaxed under strains of about 2%, averaged over magnetic domains): C₁₁ = 234, C₁₂ = 172, C₄₄ = 52.7.", "A polycrystal, by Hill's mean: bulk modulus 193 GPa, shear modulus 42.5 GPa, Young's modulus 119 GPa, Poisson's ratio 0.40."]}, "run_times": {"this_calculation": ["The learned potential PET-OMat, finite-difference Hessian to precondition DFT's relaxation, 5 runs (14 atoms): 17 to 20 s each on 4 vCPUs (AMD EPYC), summing to 88 s.", "VASP, AM05 relaxation in a fixed cell for the elastic constants, 5 runs (14 atoms, 10×10×10 k-mesh, spin-polarised): from 27 min (4 steps) to 3.5 h (8 steps) on 16 vCPUs (AMD EPYC), summing to 10 h.", "Together these used 166 vCPU-hours."]}}